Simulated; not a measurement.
{"formula": "Fe(NH3)2PO4", "space_group": "P2_1/c", "property": "band gap", "method": {"name": "HSE06, without phonons or spin–orbit coupling", "program": "dft", "known_error": "In our tests on 44 magnetic insulators of 3d metals, HSE06 missed the measured gap, mostly an edge of absorption, by 0.7 eV on average, and was usually too wide."}, "notes": ["Whether the gap is direct is judged in the zone of the magnetic cell, which is twice as large as the crystal's primitive cell and folds its bands.", "Excitations within a partly filled d shell can absorb light far below this gap.", "The remaining notes are on the crystal's structure and ground state.", "r²SCAN+U can choose the wrong magnetic order, or give one to a crystal that really has none."], "structure": {"cell": {"a": 6.386, "b": 10.148, "c": 9.637, "beta": 128.25}, "sites": [["Fe", "4e", 0.1656, 0.1581, 0.4115], ["P", "4e", 0.209, 0.6619, 0.9592], ["O", "4e", 0.0603, 0.7187, 0.3379], ["O", "4e", 0.126, 0.5353, 0.8468], ["O", "4e", 0.1469, 0.6501, 0.0899], ["O", "4e", 0.4879, 0.1819, 0.4261], ["N", "4e", 0.2336, 0.1439, 0.0126], ["N", "4e", 0.4171, 0.1034, 0.687], ["H", "4e", 0.1444, 0.0778, 0.9111], ["H", "4e", 0.156, 0.1358, 0.0781], ["H", "4e", 0.3261, 0.025, 0.6956], ["H", "4e", 0.4025, 0.5733, 0.7751], ["H", "4e", 0.4328, 0.127, 0.0995], ["H", "4e", 0.4441, 0.1761, 0.77]], "relaxed_in": "r²SCAN+U (U = 2.5 eV on Fe)", "starting_structure": "a calculated one from the Materials Project"}, "values": {"band_gap_eV": 3.96, "gap_type": "direct", "least_direct_gap_eV": 3.96, "sizes_of_the_largest_moments_within_atomic_spheres_μB": {"Fe": 4.07}}, "ground_state": {"method": "r²SCAN+U", "program": "dft", "energy_above_hull_meV_per_atom": 0, "band_gap_eV": 2.92, "magnetic_order": "antiferromagnetic"}, "run_times": {"this_property": ["HSE06 single point with band energies (112 atoms, 6 k-points, bands at 7 k-points, spin-polarised): 97 s on 32 vCPUs (AMD EPYC)."]}}